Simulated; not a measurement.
{"formula": "Ta2MoS6", "space_group": "C2/m", "property": "relaxed structure and formation energy", "method": {"name": "r²SCAN+rVV10", "program": "dft", "known_error": "On layered crystals in our tests, it missed measured formation enthalpies by 0.08 eV per atom and volumes by 1.9% on average. Its competing phases and elements may have used any of our builds. Put on one zero, their energies agreed within 0.13 meV per atom in nine of ten, but about one magnetic run in fifty ended in another state."}, "notes": ["A learned potential took the relaxation's first steps, and DFT finished it. No distortion of lower symmetry was looked for, except any that an order of spins or orbitals brings, so the crystal may be unstable against one.", "The values with spin–orbit coupling rest on a further run, with no atom moved. All the others leave it out.", "The hull is built from a list of measured and predicted phases of these elements, in the same method. Most of those were relaxed by a learned potential and then loosely by DFT, which in a few left the potential's cell as it was.", "In our tests the cohesive energies of 22 transition metals missed by 0.4 eV per atom on average, and a compound carries its elements' errors in proportion.", "The states at the Fermi level are averaged over about 0.1 eV.", "A label such as S1 counts that element's sites, in the structure's order.", "The formation energy is relative to bcc Ta, bcc Mo and orthorhombic S₈."], "structure": {"cell": {"a": 15.617, "b": 3.367, "c": 7.124, "beta": 109.67}, "sites": [["Ta", "4i", 0.35, 0, 0.7008], ["Mo", "2a", 0, 0, 0], ["S", "4i", 0.1681, 0, 0.0736], ["S", "4i", 0.1722, 0, 0.5663], ["S", "4i", 0.4925, 0, 0.2463]], "relaxed_in": "r²SCAN+rVV10", "before_relaxation": {"source": "a calculated one from the Alexandria database", "space_group": "C2/m", "cell": {"a": 16.699, "b": 3.358, "c": 7.627, "beta": 114.58}, "sites": [["Ta", "4i", 0.3494, 0, 0.6984], ["Mo", "2a", 0, 0, 0], ["S", "4i", 0.1613, 0, 0.0813], ["S", "4i", 0.1771, 0, 0.5599], ["S", "4i", 0.4988, 0, 0.238]]}}, "values": {"formation_energy_eV_per_atom": -1.075, "energy_above_hull_meV_per_atom": 63, "cohesive_energy_eV_per_atom": 5.65, "band_gap_eV": 0.0, "states_at_fermi_level_per_eV_per_atom": 0.26, "unenhanced_sommerfeld_coefficient_mJ_per_K2_per_mol_of_atoms": 0.6, "density_g_per_cm3": 6.12, "volume_Å3_per_atom": 19.6, "magnetic_order": "none", "formation_energy_with_spin_orbit_eV_per_atom": -1.072, "band_gap_with_spin_orbit_eV": 0.0, "states_at_fermi_level_with_spin_orbit_per_eV_per_atom": 0.25, "dimensions_of_bonding": 2, "is_polar": false, "nearest_neighbours_Å": {"Ta–S": 2.36, "Mo–S": 2.46}, "neighbours": {"Ta": "6 S at 2.36 to 2.62 Å and 2 Mo at 3.08 Å [TaS₆ octahedron, uneven bonds, angles 82 to 104°]", "Mo": "6 S (4 at 2.46 and 2 at 2.50 Å) and 4 Ta at 3.08 Å [MoS₆ octahedron, angles 81 to 99°]", "S1": "2 Ta at 2.41 Å and 1 Mo at 2.50 Å", "S2": "3 Ta (2 at 2.48 and 1 at 2.62 Å)", "S3": "1 Ta at 2.36 Å and 2 Mo at 2.46 Å"}, "shortest_distances_of_other_pairs_Å": {"Ta–Ta": 3.37, "Mo–Mo": 3.37}, "lowest_mixture_of_other_formulas": [{"formula": "Ta4MoS10", "space_group": "Cm", "share_of_atoms": 0.833, "formation_energy_eV_per_atom": -1.167, "structure_is_from": "the Materials Project"}, {"formula": "MoS2", "space_group": "P6_3/mmc", "share_of_atoms": 0.167, "formation_energy_eV_per_atom": -0.991, "structure_is_from": "the Materials Project"}], "energy_above_that_mixture_meV_per_atom": 63}, "notes_on_the_results": {"notes": ["Through its 6 S, Ta shares edges with 4 Ta and 2 Mo. Through its 6 S, Mo shares edges with 4 Ta and 2 Mo.", "The strongest bonds, judged by their lengths, form layers, and the shortest contact between those is S–S at 3.51 Å.", "Another structure of this formula, one from the Materials Project in space group Cm, lies 47 meV per atom below the crystal. That structure has a formation energy of −1.123 eV per atom and 19.1 Å³ per atom, and is listed with 9 atoms in its primitive cell. On its own mesh of k-points, that structure's gap is zero in r²SCAN+rVV10 (a full calculation may find another magnetic order, and a gap that differs by about 1 eV).", "No lower state came from starting with parallel or opposed spins.", "It has no gap, as the valence and conduction bands overlap, by at least 0.33 eV.", "With spin–orbit coupling it has no gap, as the valence and conduction bands overlap by at least 0.26 eV. Without it there is none, as they overlap by at least 0.33 eV. The two overlaps come from different k-points, so a change in them needn't all be the coupling's."]}, "run_times": {"relaxation_and_ground_state": ["The learned potential PET-MAD, first guess at the structure, which DFT may not use (9 atoms): 14 s on 4 vCPUs (AMD EPYC).", "r²SCAN+rVV10 single point, 2 runs (9 atoms): 11 s (60 k-points, spin-polarised) and 11 s (192 k-points, light settings) on 4 vCPUs.", "r²SCAN+rVV10 single point, 7 runs (spin-polarised, light settings): from 7 s (9 atoms, 192 k-points) to 35 s (18 atoms, 96 k-points) on 16 vCPUs, summing to 1.8 min.", "r²SCAN+rVV10 relaxation, 2 runs (9 atoms): 9 s (225 k-points, 8 steps) and 15 s (525 k-points, 5 steps) on 16 vCPUs (AMD EPYC).", "r²SCAN+rVV10 single point with band energies, 2 runs (9 atoms, 288 k-points): 6 s (bands at 21 k-points) and 9 s (bands at 386 k-points) on 16 vCPUs (AMD EPYC).", "r²SCAN+rVV10 single point with density of states (9 atoms, 108 k-points, 864-point k-mesh for the density of states): 22 s on 16 vCPUs (Intel Xeon).", "r²SCAN+rVV10+SOC single point with density of states (9 atoms, 108 k-points, 864-point k-mesh for the density of states): 20 s on 16 vCPUs (AMD EPYC).", "r²SCAN+rVV10+SOC single point with band energies (9 atoms, 108 k-points, bands at 11 k-points): 18 s on 16 vCPUs (AMD EPYC).", "Together these used 57 vCPU-minutes."]}}